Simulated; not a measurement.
{"formula": "Sr3Pt8Sn", "space_group": "R3m", "property": "relaxed structure and formation energy", "method": {"name": "r²SCAN", "program": "our DFT code", "known_error": "On alloys and other crystals with few anions or none in our tests, it missed measured formation enthalpies by 0.05 eV per atom and volumes by 1.5% on average. Its competing phases and elements may have used any of our builds. Put on one zero, their energies agreed within 0.13 meV per atom in nine of ten, but about one magnetic run in fifty ended in another state."}, "notes": ["The values with spin–orbit coupling rest on a further run, with no atom moved. All the others leave it out. In our tests on six compounds, our DFT code and VASP differed by 0.01 eV per atom on average in the coupling's effect on the formation energy.", "The hull is built from a list of measured and predicted phases of these elements, in the same method. Most of those were relaxed by a learned potential and then loosely by DFT, which in a few left the potential's cell as it was.", "In our tests the cohesive energies of 22 transition metals missed by 0.4 eV per atom on average, and a compound carries its elements' errors in proportion.", "The states at the Fermi level are averaged over about 0.1 eV.", "A label such as Sr1 counts that element's sites, in the structure's order.", "The formation energy is relative to fcc Sr (ferromagnetic in r²SCAN, unlike the real metal; the moments lower that metal by about 8 meV per Sr atom), fcc Pt and grey Sn.", "Our list of phases has no other structure of this formula, so none was compared.", "r²SCAN puts grey tin, the reference for Sn, about 0.1 eV per atom too far below white tin, the metal (against the real difference in Mehl et al., arXiv:2010.07168). So a metal's formation energy can be about 0.1 eV too high for each Sn atom, as our fit to measured intermetallics also finds, with a wide scatter. That changes its energy above the hull only where elemental Sn is a competing phase."], "structure": {"cell": {"a": 5.516, "c": 26.704}, "sites": [["Sr", "3a", 0, 0, 0], ["Sr", "3a", 0, 0, 0.1276], ["Sr", "3a", 0, 0, 0.5088], ["Pt", "3a", 0, 0, 0.3134], ["Pt", "3a", 0, 0, 0.8144], ["Pt", "9b", 0.1661, 0.8339, 0.8986], ["Pt", "9b", 0.1669, 0.8331, 0.3968], ["Sn", "3a", 0, 0, 0.6386]], "relaxed_in": "r²SCAN", "before_relaxation": {"source": "a calculated one from the Alexandria database", "space_group": "R3m", "cell": {"a": 5.559, "c": 26.855}, "sites": [["Sr", "3a", 0, 0, 0], ["Sr", "3a", 0, 0, 0.1269], ["Sr", "3a", 0, 0, 0.5069], ["Pt", "3a", 0, 0, 0.3133], ["Pt", "3a", 0, 0, 0.8139], ["Pt", "9b", 0.166, 0.834, 0.8984], ["Pt", "9b", 0.1673, 0.8327, 0.3962], ["Sn", "3a", 0, 0, 0.6344]]}}, "values": {"formation_energy_eV_per_atom": -0.78, "energy_above_hull_meV_per_atom": 55, "cohesive_energy_eV_per_atom": 5.29, "band_gap_eV": 0.0, "states_at_fermi_level_per_eV_per_atom": 0.54, "unenhanced_sommerfeld_coefficient_mJ_per_K2_per_mol_of_atoms": 1.28, "density_g_per_cm3": 13.75, "volume_Å3_per_atom": 19.55, "magnetic_order": "none", "formation_energy_with_spin_orbit_eV_per_atom": -0.745, "band_gap_with_spin_orbit_eV": 0.0, "states_at_fermi_level_with_spin_orbit_per_eV_per_atom": 0.52, "dimensions_of_bonding": 3, "is_polar": true, "nearest_neighbours_Å": {"Pt–Pt": 2.7, "Pt–Sn": 2.92, "Sr–Pt": 3.14}, "neighbours": {"Sr1": "12 Pt (3 at 3.14, 3 at 3.23 and 6 at 3.24 Å), 3 Sn at 3.27 Å and 1 Sr at 3.41 Å", "Sr2": "12 Pt (3 at 3.21, 3 at 3.23 and 6 at 3.25 Å) and 4 Sr (1 at 3.41 and 3 at 3.43 Å)", "Sr3": "12 Pt (6 at 3.14, 3 at 3.27 and 3 at 3.39 Å), 3 Sr at 3.43 Å and 1 Sn at 3.46 Å", "Pt1": "6 Pt (3 at 2.70 and 3 at 2.74 Å), 3 Sn at 3.19 Å and 3 Sr at 3.23 Å [icosahedron]", "Pt2": "6 Pt at 2.75 Å and 6 Sr (3 at 3.23 and 3 at 3.27 Å) [icosahedron]", "Pt3": "6 Pt (1 at 2.70, 3 at 2.75 and 2 at 2.77 Å), 4 Sr (3 at 3.14 and 1 at 3.21 Å) and 2 Sn at 3.38 Å [icosahedron]", "Pt4": "6 Pt (1 at 2.74, 3 at 2.75 and 2 at 2.76 Å), 1 Sn at 2.92 Å and 5 Sr (2 at 3.24, 2 at 3.25 and 1 at 3.39 Å) [icosahedron]", "Sn": "12 Pt (3 at 2.92, 3 at 3.19 and 6 at 3.38 Å) and 4 Sr (3 at 3.27 and 1 at 3.46 Å)"}, "lowest_mixture_of_other_formulas": [{"formula": "SrPt2", "space_group": "Fd-3m", "share_of_atoms": 0.5, "formation_energy_eV_per_atom": -0.946, "structure_is_from": "the Materials Project"}, {"formula": "SrPt3", "space_group": "R-3m", "share_of_atoms": 0.333, "formation_energy_eV_per_atom": -0.782, "structure_is_from": "OQMD"}, {"formula": "PtSn", "space_group": "P6_3/mmc", "share_of_atoms": 0.167, "formation_energy_eV_per_atom": -0.607, "structure_is_from": "the Materials Project"}], "energy_above_that_mixture_meV_per_atom": 55}, "notes_on_the_results": {"notes": ["DFT reaches this structure both by itself and after a learned potential has taken the relaxation's first steps. No distortion of lower symmetry was looked for, except any that an order of spins or orbitals brings, so the crystal may be unstable against one.", "No lower state came from starting with parallel spins."]}, "run_times": {"relaxation_and_ground_state": ["The learned potential PET-MAD, first guess at the structure, which DFT may not use (12 atoms): 9 s on 4 vCPUs (AMD EPYC).", "Our DFT code, r²SCAN single point, 6 runs (12 atoms): from 12 s (32 k-points, spin-polarised) to 35 s (196 k-points, spin-polarised, light settings) on 4 vCPUs (AMD EPYC), summing to 2.4 min.", "Our DFT code, r²SCAN relaxation (12 atoms, 196 k-points, 7 steps): 18 s on 16 vCPUs (AMD EPYC).", "Our DFT code, r²SCAN relaxation (12 atoms, 64 k-points, 5 steps): 17 s on 4 vCPUs (AMD EPYC).", "Our DFT code, r²SCAN single point with band energies (12 atoms, 196 k-points, bands at 98 k-points): 17 s on 16 vCPUs (AMD EPYC).", "Our DFT code, r²SCAN single point with density of states (12 atoms, 108 k-points, 864-point k-mesh for the density of states): 10 s on 16 vCPUs (AMD EPYC).", "Our DFT code, r²SCAN+SOC single point with density of states (12 atoms, 108 k-points, 864-point k-mesh for the density of states): 37 s on 16 vCPUs (AMD EPYC).", "Together these used 33 vCPU-minutes."]}}